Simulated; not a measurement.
{"film": "Rh", "face": "Rh(100)", "precursor": "[RhCl(CO)2]2", "co_reactants": ["B2H6"], "about": "A calculated cycle of thermal atomic layer deposition (ALD), in growth on one face of the film itself, so it says nothing of nucleation on another material. Its values are calculated, and use a measurement only where they say so. The precursor and the process may never have been tried, and volatility wasn't calculated. * marks an adsorbed species, (g) a gas and (s) a solid. Formulas show which atoms are joined, and no multiple bonds.", "caveat": "In rev-vdW-DF2's tests of this slab with Cl, CO and an adatom, a finer k-mesh than the energies' moved an energy of adsorption by up to 0.01 eV (0.6%), a wider cell (where the site was the same) by 0.007 eV (0.4%), and more held layers by 0.02 eV (1.1%), where the percentages are of those energies' mean size.", "series": ["Thermal ALD on Rh(100) with B2H6, in which the metal's precursor changes", "Thermal ALD on Rh(100) from [RhCl(CO)2]2, in which the co-reactant changes", "Thermal ALD from [RhCl(CO)2]2 and B2H6, in which the film or its face changes"], "conditions": "[RhCl(CO)2]2 at 10 Pa for 2 s, then B2H6 at 100 Pa for 10 s, each followed by 5 s in vacuum. Single RhCl(CO)2 units are in equilibrium with larger molecules, which are taken to land as such units with no barrier. Single BH3 units are in equilibrium with larger molecules, which are taken to land as such units with no barrier.", "method": {"slab": "The slab was cut from the crystal at rev-vdW-DF2's lattice (a = 3.811 Å), and is 7.6 Å thick, with its lowest 60% of atoms held. In rev-vdW-DF2 its surface energy is 14% above that of the lowest face that was tried, (111).", "dft": "Plane-wave PAW DFT in our DFT code. Each adsorbed fragment and each step was calculated alone on a slab about 11 to 14 Å wide. Learned potentials proposed poses and paths, and rev-vdW-DF2 gave the structures and the adsorbates' harmonic vibrations. r²SCAN+rVV10, optB88-vdW and RPBE are single points on those. optB88-vdW is close kin to rev-vdW-DF2, so their agreement shows little. RPBE has no dispersion, and can leave a molecule unbound on those structures, which acts as a false barrier to its landing, so its kinetics means little for bulky precursors.", "network": "The steps were listed by rule: the loss of each ligand, the scissions of small fragments, chosen transfers of H and of ligands, and the ways to volatile products. A step outside that list may be faster. A metal complex or silane that any of our cycles doses is taken only in the pose in which it lands, even where a step makes it on the face. Some have a form that is lower by 0.2 to about 2 eV, so such a step can be far too slow. No step here joins C* to C2*, which can matter. ", "rates": "Harmonic transition-state theory, on the adsorbates' own modes less a saddle's lowest, with those under 50 cm⁻¹ raised to that, and ideal gases with their full entropy. There's no tunnelling, and equivalent paths count once. Diffusion and a molecule's landing in its adsorbed state are assumed to have no barrier. An atom joins or leaves a solid, with no barrier, as a bare adatom. On a flat face a lone one usually lies well above the solid, so the last ligand may leave more easily at a real step or island. A metal atom can also do so with one of the face's O, as at a kink, and in a further run with one halogen. Either can give etching, which may or may not be real. Where DFT's layers of a compound film's own elements, or of Al or Zn, gather into islands, atoms also pass straight between those and the solids, which can speed etching as well as growth, though a step's values are a lone adatom's. Other atoms first have to leave theirs.", "simulation": "Our own mean-field rate equations, with 15 sites a nm² and nothing fitted to measurements, ran from the clean face for up to 100 cycles. Residues can go on building up for thousands, so even a growth that isn't marked as still changing may later fall, or stop. By-products never return, one with a metal, Si or B but no C or H leaves no faster than its vapour pressure in that functional allows (where it isn't also a reactant, and the calculated solids and 100 Pa of O2 can make it up; RPBE's is often many powers of ten above the others', and can give false etching), and the face keeps its structure. In a cycle, residues stay on top and block the face, and a solid that their chemical potentials favour is only noted. The precursor was also run by itself, on the steps that all its cycles on this face share, and once more with its metal's carbides, nitrides, oxides and phosphides free to grow and one atomic layer of the film within reach. Any carbon of its own can also become graphite, with no barrier, in a third such run, and in no other. In those three its own O, and its N except on a nitride, are crowded as its other fragments are. No other solid has a surface of its own, so the model can miss the growth of an oxide that ends a real window. The cycles ended sooner only where they repeated exactly, or were very slow to integrate. Any others are marked as still changing if their deposit varied by over 5% plus 0.005 atoms a nm² in the last 30, unless they swing. A swing's mean can depend on the time steps. Si or B that nothing takes up stays adsorbed, so its dose limits itself by assumption. Bare foreign adatoms that are under 1e-20 a site name no solid, unless the face also holds islands of them, or bare carbon chains. A gas whose solids weren't calculated is assumed to have another halide's vapour pressure: RhCl3 takes RhI3's. In rev-vdW-DF2 at 300 °C, 37 pairs of one metal's like chlorides, bromides and iodides, of which at least one was under 100 Pa, differed by a mean 0.8 powers of ten (6% of the free energy of vaporisation), and Mo's and Rh's fluorides by up to 4.", "crowding": "A fragment's binding weakens as in DFT's layers of it, or of one with the same two or more atoms other than H, and steeply beyond the densest, which a small cell can make too sharp for a large ligand. Any other, and NH3, is raised by the layer's spreading pressure times its van der Waals footprint, and if it's volatile by at most its binding. Any attraction in DFT's layers is left out, unless single atoms gather into islands. A gas with a calculated vapour pressure counts as volatile above 1e-4 Pa, a sharp switch that can itself start or stop the growth. Only this cycle's own layers lend their curves, so another cycle on this face may crowd the same fragment differently. A molecule that may lie on top of the layer takes almost no room, so one that evaporates slowly can pile up past a layer. A metal complex's saddle is raised as its reactants are, and any other by the mean of its two sides. There are no hydrogen bonds between unlike species, so NH3 and H2O are hindered too much. In 5678 of our rev-vdW-DF2 calculations of a fragment or a saddle in a layer of another, made after this rule was chosen, the mean rise was 0.52 eV, and 0.80 eV by this rule, whose mean error was 0.50 eV (77% of the rises' mean size). 40% of those layers were of O, CO, Cl or F, and 75% on pure metals. A full layer can jam, since a step's products need their whole size in it, which can give a false lack of growth. Growth can be very sensitive to those sizes: making one residue 7% smaller cut one cycle's a hundredfold, and giving fragments that differ only in H their own sizes, in place of one, moved some onsets by over 200 K, in several functionals alike. The model also assumes that H crowds only H, that bare metal atoms crowd only each other, that a co-reactant's own O, N, halogen, Si, B, Al or Zn species crowd only each other (but for O beside a halide or oxide precursor), and that all the rest crowd each other. In DFT's layers those groups do crowd each other. The assumption stands in for a real layer's defects and for reactions on top of it, so the groups' amounts can add up to more than a real face holds. One further run has a single group. B with one or two H or halogens and no layer of its own is assumed to be crowded as B is, since by its footprint a full layer of B could never leave."}, "checks_against_measurements": ["This model missed our pass mark against published processes (70% of each outcome right, and temperatures within 50 K, better than guessing their median and 75% in order). So did an earlier version, whose cases guided its changes. It ran at its own doses, on flat faces, and is fitted to no case, but wasn't built blind to any. Growth counted, self-limited or not, at any temperature that the paper tried, unless one foreign solid stayed favoured. The figures are rev-vdW-DF2's. Its new cases are too few for a pass. Of 6 processes that grew the metal, it grew it in 3, but all of those are just old cases with one more dose. In 6 that grew an oxide or a nitride, it grew no metal, but nothing else either. For 7 precursors, its temperatures of decomposition were a mean 219 K from the published ones (42% of the absolute temperature; +162 K with its sign), or 120 K (23%; +40 K) if their carbon can become graphite, against 85 K for guessing their median. Many of the published ones are only upper bounds, and one is disputed. On the old cases, which are no test of the changes, it grew the metal in 19 of the 24 that did (RPBE in 4, and rev-vdW-DF2 in 2 if every adsorbate crowds every other), and wrongly in 3 of the 11 that didn't. It was off by 78 K (16%; +58 K) in 18 lowest reported temperatures of growth, against 47 K for guessing, and by 267 K (50%; +255 K) in 8 of decomposition, or 126 K (24%; +37 K) with graphite, against 86 K. Temperatures outside 50 to 650 °C count as those ends, and without graphite 9 of the 15 precursors didn't decompose below 650 °C. Most of the processes that grew the metal burn the ligands of Ru, Rh or Ir, and none confirms the model's growth from a chloride, or of a silicide or an aluminide.", "The model also missed our pass mark on published processes for Co, Cu, Ni, Pt, W and four nitrides, with no silicide or aluminide among them. They were listed beforehand, but the model was then changed after runs on closely related cycles, and a few weren't calculated. In rev-vdW-DF2 it grew the metal in 13 of 15 that did (7 if every adsorbate crowds every other, and 4 in RPBE), though two of those were only a Cu precursor's own decomposition. The count stayed at 13 until more of nitrogen's steps were added, which made it 14, but that came after these results had been seen, so the gain is no test. It grew the metal in just 2 of 12 more that had been set aside as poorer tests. It grew a conducting nitride in 2 of 10 that did, and only from 450 °C. Of 28 that gave an oxide, another nitride or nothing, it wrongly grew the conductor in 11 (4 with that crowding), and nothing in 14. With O₂ or O₃ as the only co-reactant, all 12 processes of Co, Cu, Ni and W really gave oxides, but it gave the metal in 7. It was off by a mean 122 K (23% of the absolute temperature; +89 K with its sign) in 11 lowest reported temperatures of growth, most of all on the nitrides, against 79 K for guessing their median. In 11 temperatures of decomposition, many only bounds and none on Cu or Ni, it was off by 264 K (51%; +264 K), or 135 K (26%; +84 K) with graphite, against 66 K. Those figures count as 650 °C the 2 that didn't grow below that, and the 7 that didn't decompose (1 with graphite).", "Against the tabulated enthalpies of 26 whole reactions of 12 precursors (halides, carbonyls and RuO₄), for each molecule of precursor, the mean absolute error was 1.57 eV (47% of the mean size) in rev-vdW-DF2, 1.59 (47%) in r²SCAN+rVV10, 1.94 (57%) in optB88-vdW and 1.76 (52%) in RPBE. Every one was too far uphill in every method, so the methods' spread doesn't show this error. VASP repeated three of them in all but RPBE, and was a further 0.05 to 0.36 eV uphill (2% to 13% of the error). In rev-vdW-DF2, 93 differences between them of over 0.3 eV (5.1 on average) were 15% off, and 95% had the right sign. So rev-vdW-DF2 missed our pass mark (0.5 eV and 15%). For 3 that burn two precursors' ligands, the mean absolute error was 5.53 eV (8.9% of the mean size) in rev-vdW-DF2, 4.46 (7.1%) in r²SCAN+rVV10, 5.67 (9.1%) in optB88-vdW and 4.88 (7.8%) in RPBE. So rev-vdW-DF2 missed our pass mark (the same).", "Against 15 barriers of small molecules on Ru, Rh, Ir and NiAl, derived from measurements (three are those of functionals that match molecular beams, one of them RPBE), the mean absolute error was 0.41 eV (46% of the mean size) in rev-vdW-DF2, 0.50 (55%) in r²SCAN+rVV10, 0.35 (39%) in optB88-vdW and 0.16 (18%) in RPBE. On average rev-vdW-DF2 put the 7 from the gas 0.56 eV (77%) too low, the 5 splittings on the surface 0.29 eV (31%) too low and the 3 recombinations 0.28 eV (22%) too high. In rev-vdW-DF2, 29 differences between them of over 0.2 eV (0.87 on average) were 58% off, and 86% had the right sign. So rev-vdW-DF2 missed our pass mark (0.2 eV and 25%, with differences under 50% off and 85% right in sign). RPBE met it. Trends between faces are barely tested. No measured case had a halogen, a precursor or a large ligand, or was on Mo or a silicide.", "Against 9 binding energies of H, O and small molecules on Ru, Rh and Ir, derived from measurements, the mean absolute error was 0.33 eV (29% of the mean size) in rev-vdW-DF2, 0.49 (43%) in r²SCAN+rVV10, 0.33 (29%) in optB88-vdW and 0.29 (25%) in RPBE. In rev-vdW-DF2, all of them were too strong. RPBE's error is mostly that of NH₃ and two alkanes, which it binds too weakly or not at all. In rev-vdW-DF2, 7 differences between them of over 0.2 eV (0.61 on average) were 25% off, and 100% had the right sign. So rev-vdW-DF2 missed our pass mark (0.2 eV and 25%, with differences under 50% off and 85% right in sign). Trends between faces are barely tested. No measured case had a halogen, a precursor or a large ligand, or was on Mo or a compound."], "this_network": {"fragments": 54, "steps": {"with a saddle": 74, "with no saddle on their lowest proposed path": 4, "with an estimated top": 4, "dropped, since a fragment of theirs falls apart by itself": 2, "left out for want of a value": 2}, "layers": 13, "left_out": ["BH3* + Cl* → BH2* + HCl*", "BCl* + H* → HCl* + B*"]}, "how_steps_are_given": "Each functional's list is the reaction energy and the barrier (electronic, in eV), and log10 of the rate constant per second at 200, 300 and 400 °C. All are for the bare face, and count from reactants that lie apart, so crowding changes them. A rate is the constant times each reactant's coverage, and a landing's is for one site at its dose's pressure. The bonds and the prefactor are rev-vdW-DF2's, and the prefactor goes with the electronic barrier at 300 °C. The lists of fastest steps rank only scissions, chosen transfers and desorption, and not additions or most other reverse steps, which may be faster.", "cycle": {"simulation": "rev-vdW-DF2's at 100 °C", "outcome": "self-limited growth", "its last cycle's balance for each Rh atom, to two figures, without traces but with side reactions, which an endless supply of gas can make huge": "0.5 [RhCl(CO)2]2(g) + 0.092 B2H6(g) + 0.15 BH3(g) → Rh(s) + 0.3 BCl3(g) + 2 CO(g) + 0.47 H2(g)", "route": "One closed route along that cycle's net flows, for one unit of Rh. Others run beside it, so its net reaction needn't be the balance.", "net": {"reaction": "1/2 [RhCl(CO)2]2(g) + 1/6 B2H6(g) → Rh(s) + 1/3 BCl3(g) + 2 CO(g) + 1/2 H2(g)", "electronic energy, and free energy at 200, 300 and 400 °C with each gas at 1 bar, in eV": {"rev-vdW-DF2": [1.2, -0.37, -0.66, -0.95], "r²SCAN+rVV10": [1.37, -0.2, -0.49, -0.78], "optB88-vdW": [1.2, -0.37, -0.66, -0.94], "RPBE": [1.31, -0.26, -0.54, -0.83]}, "agreement": "The functionals agree on the sign at 300 °C, where they differ by up to 0.17 eV, or 29% of its mean size.", "by_other_methods": {"about": "Enthalpy at 298 K, partly from measurement. The gases and the solid's free atoms are in each method, in Gaussians, with rev-vdW-DF2's vibrations. The atoms condense by their elements' measured enthalpies of sublimation (CRC Handbook, 2000), and a compound forms from its elements in rev-vdW-DF2. It has no spin–orbit coupling, whose lowering of a heavy atom would put deposition further downhill. No rate or simulation uses it. Against the tabulated enthalpies of 12 reductions of gaseous halides and oxides by H₂, the mean absolute error was 0.46 eV (20% of the mean size) in ωB97M-V, 0.55 (23%) in ωB97M(2) and 0.35 (15%) in CCSD(T). So ωB97M-V missed our pass mark (0.5 eV and 15%). On the 26 reactions by which the slabs' methods were checked, the mean absolute error was 0.72 eV (21% of the mean size) in ωB97M-V, 0.85 (25%) in ωB97M(2) and 0.32 (9.4%) in CCSD(T). On the 3 that burn ligands, the mean absolute error was 1.68 eV (2.7% of the mean size) in ωB97M-V, 1.68 (2.7%) in ωB97M(2) and 0.32 (2.1%) in CCSD(T) (on the 1 that gave a value). No scored case had Rh or Ir.", "enthalpy_at_25_°C_eV": {"ωB97M-V": 0.09, "ωB97M(2)": 0.68}}}, "doses": [{"dose": "[RhCl(CO)2]2", "sum": "1/2 [RhCl(CO)2]2(g) + 1/3 B* → Rh(s) + 1/3 BCl3(g) + 2 CO(g)", "steps": [{"step": "[RhCl(CO)2]2(g) → 2 RhCl(CO)2*", "times": "1/2", "rev-vdW-DF2": [-5.65, 0.0, 3.6, 3.6, 3.5], "r²SCAN+rVV10": [-6.49, 0.0, 3.6, 3.6, 3.5], "optB88-vdW": [-5.53, 0.0, 3.6, 3.6, 3.5], "RPBE": [-3.07, 0.0, 3.6, 3.5, 2.6]}, {"step": "RhCl(CO)2* → RhCl(CO)* + CO*", "rev-vdW-DF2": [-0.35, 0.05, 12.2, 12.3, 12.4], "r²SCAN+rVV10": [-0.36, 0.04, 12.4, 12.5, 12.5], "optB88-vdW": [-0.35, 0.04, 12.3, 12.4, 12.5], "RPBE": [-0.4, 0.04, 12.4, 12.4, 12.5], "bonds_at_the_saddle": "Rh–C 2.43 Å", "log10_prefactor": 12.8}, {"step": "RhCl(CO)* → RhCl* + CO*", "rev-vdW-DF2": [0.1, 0.39, 8.8, 9.5, 10.0], "r²SCAN+rVV10": [0.17, 0.36, 9.1, 9.8, 10.3], "optB88-vdW": [0.09, 0.39, 8.8, 9.5, 10.1], "RPBE": [-0.09, 0.41, 8.5, 9.3, 9.8], "bonds_at_the_saddle": "Rh–C 2.72 Å", "log10_prefactor": 12.9}, {"step": "RhCl* → Rh* + Cl*", "rev-vdW-DF2": [-0.23, 0.17, 10.5, 10.8, 11.0], "r²SCAN+rVV10": [-0.38, 0.08, 11.5, 11.7, 11.7], "optB88-vdW": [-0.2, 0.17, 10.5, 10.8, 11.0], "RPBE": [0.12, 0.41, 8.0, 8.7, 9.3], "bonds_at_the_saddle": "Rh–Cl 2.54 Å", "log10_prefactor": 12.3}, {"step": "CO* → CO(g)", "times": "2", "rev-vdW-DF2": [2.12, 2.12, -6.1, -2.3, 0.3], "r²SCAN+rVV10": [2.33, 2.33, -8.4, -4.2, -1.3], "optB88-vdW": [2.06, 2.06, -5.5, -1.8, 0.7], "RPBE": [1.66, 1.66, -1.3, 1.7, 3.7], "log10_prefactor": 16.3}, {"step": "Cl* + B* → BCl*", "times": "1/3", "rev-vdW-DF2": [0.71, 0.96, 2.6, 4.3, 5.6], "r²SCAN+rVV10": [0.98, 1.14, 0.7, 2.8, 4.3], "optB88-vdW": [0.63, 0.94, 2.8, 4.6, 5.8], "RPBE": [0.37, 0.8, 4.3, 5.7, 6.8], "bonds_at_the_saddle": "B–Cl 2.00 Å", "log10_prefactor": 12.8}, {"step": "BCl* + Cl* → BCl2*", "times": "1/3", "note": "Its lowest proposed path had no saddle. Any further barrier is the height of a pose on that path over the lowest one.", "rev-vdW-DF2": [1.22, 1.48, -2.4, 0.5, 2.5], "r²SCAN+rVV10": [1.39, 1.68, -4.5, -1.3, 0.9], "optB88-vdW": [1.14, 1.34, -1.0, 1.6, 3.5], "RPBE": [1.15, 1.35, -1.0, 1.6, 3.4], "log10_prefactor": 13.5}, {"step": "BCl2* + Cl* → BCl3*", "times": "1/3", "rev-vdW-DF2": [1.01, 1.06, 1.3, 3.3, 4.6], "r²SCAN+rVV10": [1.15, 1.23, -0.5, 1.8, 3.4], "optB88-vdW": [1.0, 1.0, 2.0, 3.9, 5.2], "RPBE": [0.97, 0.97, 2.3, 4.2, 5.5], "bonds_at_the_saddle": "B–Cl 2.23 Å", "log10_prefactor": 12.6}, {"step": "BCl3* → BCl3(g)", "times": "1/3", "rev-vdW-DF2": [1.62, 1.62, -0.3, 2.6, 4.5], "r²SCAN+rVV10": [2.02, 2.02, -4.5, -0.9, 1.6], "optB88-vdW": [1.56, 1.56, 0.4, 3.1, 5.0], "RPBE": [0.27, 0.27, 13.0, 13.1, 13.1], "log10_prefactor": 16.8}, {"step": "Rh* → Rh(s)", "reaction_energy_eV": {"rev-vdW-DF2": -0.83, "r²SCAN+rVV10": -0.84, "optB88-vdW": -0.76, "RPBE": -0.67}}]}, {"dose": "B2H6", "sum": "1/6 B2H6(g) → 1/2 H2(g) + 1/3 B*", "steps": [{"step": "B2H6(g) → 2 BH3*", "times": "1/6", "rev-vdW-DF2": [-3.69, 0.0, 5.2, 5.1, 5.1], "r²SCAN+rVV10": [-4.38, 0.0, 5.2, 5.1, 5.1], "optB88-vdW": [-3.16, 0.0, 5.2, 5.1, 5.1], "RPBE": [-2.5, 0.0, 5.2, 5.1, 5.1]}, {"step": "BH3* → BH2* + H*", "times": "1/3", "rev-vdW-DF2": [-0.45, 0.04, 13.0, 13.1, 13.1], "r²SCAN+rVV10": [-0.56, 0.01, 13.0, 13.1, 13.1], "optB88-vdW": [-0.4, 0.06, 13.0, 13.1, 13.1], "RPBE": [-0.39, 0.06, 13.0, 13.1, 13.1], "bonds_at_the_saddle": "B–H 1.75 Å", "log10_prefactor": 13.4}, {"step": "BH2* → BH* + H*", "times": "1/3", "rev-vdW-DF2": [-0.21, 0.13, 11.9, 12.2, 12.4], "r²SCAN+rVV10": [-0.21, 0.17, 11.4, 11.8, 12.1], "optB88-vdW": [-0.26, 0.09, 12.3, 12.6, 12.7], "RPBE": [-0.21, 0.11, 12.1, 12.4, 12.6], "bonds_at_the_saddle": "B–H 1.83 Å", "log10_prefactor": 13.3}, {"step": "BH* → B* + H*", "times": "1/3", "rev-vdW-DF2": [-0.35, 0.0, 12.7, 12.8, 12.8], "r²SCAN+rVV10": [-0.41, 0.0, 12.8, 12.8, 12.8], "optB88-vdW": [-0.35, 0.01, 12.7, 12.7, 12.7], "RPBE": [-0.32, 0.01, 12.7, 12.7, 12.7], "bonds_at_the_saddle": "B–H 1.41 Å", "log10_prefactor": 12.8}, {"step": "2 H* → H2*, with no saddle by assumption", "times": "1/2", "note": "Many starts of H2* fell apart as they relaxed on the learned potential PET-MAD, so the simulation lets it split and rejoin with no saddle, beside any path that has one. DFT didn't test that.", "reaction_energy_eV": {"rev-vdW-DF2": 0.99, "r²SCAN+rVV10": 1.2, "optB88-vdW": 0.89, "RPBE": 0.8}}, {"step": "H2* → H2(g)", "times": "1/2", "rev-vdW-DF2": [0.05, 0.05, 11.3, 11.2, 11.2], "r²SCAN+rVV10": [0.08, 0.08, 11.0, 11.0, 11.0], "optB88-vdW": [0.07, 0.07, 11.1, 11.1, 11.1], "RPBE": [-0.05, 0.0, 12.4, 12.1, 11.9], "log10_prefactor": 11.7}]}]}, "competing_reactions": {"fastest_steps_of_each_reactant_and_ligand": {"RhCl(CO)2*": [{"step": "RhCl(CO)2* → RhCl(CO)* + CO*", "values": "as above"}, {"step": "RhCl(CO)2* → Rh(CO)2* + Cl*", "rev-vdW-DF2": [-0.5, 0.09, 11.5, 11.6, 11.7], "r²SCAN+rVV10": [-0.59, 0.06, 11.8, 11.9, 12.0], "optB88-vdW": [-0.47, 0.1, 11.4, 11.5, 11.7], "RPBE": [-0.42, 0.14, 10.9, 11.2, 11.3], "bonds_at_the_saddle": "Rh–Cl 3.14 Å", "log10_prefactor": 12.4}, {"step": "RhCl(CO)2* + B* → Rh(CO)2* + BCl*", "rev-vdW-DF2": [0.2, 0.71, 5.2, 6.5, 7.4], "r²SCAN+rVV10": [0.39, 0.85, 3.8, 5.3, 6.4], "optB88-vdW": [0.15, 0.72, 5.1, 6.4, 7.4], "RPBE": [-0.05, 0.71, 5.2, 6.5, 7.4], "bonds_at_the_saddle": "Rh–Cl 2.37 Å, Cl–B 2.43 Å", "log10_prefactor": 12.8}, {"step": "RhCl(CO)2* → RhCl(CO)2(g)", "rev-vdW-DF2": [4.02, 4.02, -24.6, -17.2, -12.1], "r²SCAN+rVV10": [4.56, 4.56, -30.3, -22.0, -16.1], "optB88-vdW": [3.98, 3.98, -24.1, -16.9, -11.8], "RPBE": [2.44, 2.44, -7.8, -3.4, -0.3], "log10_prefactor": 18.1}], "BH3*": [{"step": "BH3* → BH2* + H*", "values": "as above"}, {"step": "BH3* → BH3(g)", "rev-vdW-DF2": [2.87, 2.87, -15.1, -9.7, -5.9], "r²SCAN+rVV10": [3.27, 3.27, -19.4, -13.2, -8.9], "optB88-vdW": [2.55, 2.55, -11.7, -6.9, -3.5], "RPBE": [2.22, 2.22, -8.2, -4.0, -1.0], "log10_prefactor": 15.5}], "CO*": [{"step": "CO* → CO(g)", "values": "as above"}, {"step": "CO* → C* + O*", "rev-vdW-DF2": [0.24, 2.0, -8.6, -5.0, -2.5], "r²SCAN+rVV10": [0.05, 2.01, -8.7, -5.1, -2.5], "optB88-vdW": [0.37, 2.13, -10.0, -6.1, -3.4], "RPBE": [0.64, 2.31, -11.9, -7.7, -4.8], "bonds_at_the_saddle": "C–O 1.87 Å", "log10_prefactor": 12.6}]}, "the_precursor_alone": {"about": "One dose and purge of the precursor on the clean face at 400 °C, in rev-vdW-DF2's simulation.", "gases_given_off_less_taken_up_per_nm2": {"CO(g)": 5100, "RhCl(CO)2(g)": -2600, "Cl2(g)": 1300, "[RhCl(CO)2]2(g)": -4.0, "Cl(g)": 0.021}, "left_on_each_nm2": {"Cl*": 6.9}, "doubt": "For its gases to leave at 400 °C, the model's crowding has to weaken their binding: Cl2's by at least 2.6 eV. On a real face they may stay, or react in another way.", "one_of_its_routes": "RhCl(CO)2(g) → Rh(s) + 1/2 Cl2(g) + 2 CO(g)", "steps": [{"step": "RhCl(CO)2(g) → RhCl(CO)2*", "rev-vdW-DF2": [-4.02, 0.0, -1.6, 0.5, 2.0], "r²SCAN+rVV10": [-4.56, 0.0, -2.8, -0.5, 1.1], "optB88-vdW": [-3.98, 0.0, -1.8, 0.4, 1.8], "RPBE": [-2.44, 0.0, 1.5, 3.0, 3.6]}, {"step": "RhCl(CO)2* → RhCl(CO)* + CO*", "values": "as above"}, {"step": "RhCl(CO)* → RhCl* + CO*", "values": "as above"}, {"step": "RhCl* → Rh* + Cl*", "values": "as above"}, {"step": "CO* → CO(g)", "times": "2", "values": "as above"}, {"step": "2 Cl* → Cl2(g)", "times": "1/2", "note": "No minimum was found for Cl2*, whose pieces stand for it.", "rev-vdW-DF2": [4.83, 4.83, -35.2, -26.4, -20.2], "r²SCAN+rVV10": [5.54, 5.54, -42.8, -32.6, -25.5], "optB88-vdW": [4.77, 4.77, -34.6, -25.9, -19.8], "RPBE": [3.73, 3.73, -23.5, -16.7, -12.0], "log10_prefactor": 16.1}, {"step": "Rh* → Rh(s)", "values": "as above"}]}, "by_thermodynamics": {"about": "Each reactant's most favourable overall reaction by itself or with the film, whatever its rate, among the calculated solids and this network's gases, by rev-vdW-DF2's free energy at 300 °C.", "[RhCl(CO)2]2": {"reaction": "[RhCl(CO)2]2(g) → 2 Rh(s) + 2 C(s) + 2 CO2(g) + Cl2(g)", "electronic energy, and free energy at 200, 300 and 400 °C with each gas at 1 bar, in eV": {"rev-vdW-DF2": [-0.03, -0.9, -1.07, -1.24], "r²SCAN+rVV10": [0.23, -0.64, -0.81, -0.98], "optB88-vdW": [0.19, -0.68, -0.85, -1.02], "RPBE": [0.94, 0.07, -0.1, -0.27]}, "agreement": "The functionals agree on the sign at 300 °C, where they differ by up to 0.97 eV, or 137% of its mean size."}, "B2H6": {"reaction": "14/3 Rh(s) + B2H6(g) → 2/3 Rh7B3(s) + 3 H2(g)", "electronic energy, and free energy at 200, 300 and 400 °C with each gas at 1 bar, in eV": {"rev-vdW-DF2": [-1.69, -3.19, -3.42, -3.66], "r²SCAN+rVV10": [-1.69, -3.18, -3.42, -3.66], "optB88-vdW": [-1.39, -2.88, -3.12, -3.36], "RPBE": [-1.43, -2.92, -3.15, -3.4]}, "agreement": "The functionals agree on the sign at 300 °C, where they differ by up to 0.30 eV, or 9% of its mean size."}}, "decomposition_in_the_gas": {"method": "Single points in Gaussian bases in our DFT code, on PBE0-D3(BJ) structures, for the single steps that a search with the learned potential OrbMol-v2 found likeliest. Saddles have transition-state theory's rates, and bonds that break without one a ceiling, from rejoining at every collision. The rates are for 10 Pa of the vapour in 100 Pa of N2, and are forward ones alone, so less is lost where the products rejoin. Surfaces, chains and routes of several steps aren't counted, and can be far faster. Against 5 measured rates of silanes' and aluminium alkyls' eliminations at high pressure, the rates were off by a mean factor of 18.1 in ωB97M-V, 19.8 in PBE0-D3(BJ) and 86.0 in r²SCAN-D4. As free-energy barriers, in ωB97M-V, 8 differences between them of over 0.2 eV (0.68 on average) were 29% off, and 100% had the right sign. So ωB97M-V missed our pass mark (tenfold, with differences under 50% off and 85% right in sign). No transition metal's rate was checked, nor the slowing at low pressure. These rates aren't in the simulation.", "[RhCl(CO)2]2": {"fastest_at_400_°C": "Rh2Cl2(CO)4 → Rh2Cl2(CO)3 + CO", "log10 of a ceiling on the calculated channels' forward rate per second at 200, 300 and 400 °C": {"ωB97M-V": [-3.2, 0.6, 3.3], "PBE0-D3(BJ)": [-6.4, -2.0, 1.1], "r²SCAN-D4": [-8.6, -3.8, -0.5], "ωB97M(2)": [-6.1, -1.8, 1.2]}, "notes_on_the_results": {"doubts": ["The splitting of Rh2Cl2(CO)4 isn't counted as decomposition. In ωB97M-V, under 0.1% of the formula units in 10 Pa are single RhCl(CO)2 at 100 °C, and 0.156% at 400 °C. The total lacks their reactions with each other, and the oligomers' own channels, but for a neutral ligand's loss."]}}, "B2H6": {"fastest_at_400_°C": "BH3 → BH + H2", "doubts": ["These are the rates of the route through single BH3 alone, and neither the vapour's rate nor a ceiling on it: at 300 °C it's mostly oligomers, which may decompose far faster by themselves.", "The splitting of B2H6 isn't counted as decomposition. In ωB97M-V, under 0.1% of the formula units in 10 Pa are single BH3 at 100 °C, and 12.3% at 400 °C. The total lacks their reactions with each other, and the oligomers' own channels."], "log10 of the calculated channels' forward rate per second at 200, 300 and 400 °C": {"ωB97M-V": [-31.9, -23.5, -17.6], "PBE0-D3(BJ)": [-34.6, -25.7, -19.4], "r²SCAN-D4": [-33.9, -25.1, -19.0], "ωB97M(2)": [-32.9, -24.3, -18.2], "CCSD(T)": [-30.6, -22.4, -16.6]}}}}, "simulated_growth": {"about": "Simulated every 25 °C. Growth is the metal's atoms a nm² in the last cycle, and counts from 0.15. It's unlimited, as in chemical vapour deposition, if it's over 30 or if a dose of the precursor by itself still deposits over a quarter as much after 200 to 1,900 s of it, on the shared steps, which lack any traps or routes that this cycle's add. That deposit may then still be changing, by tenfold or more. What one reactant deposits otherwise is named at about that share, and etching is a net loss of the metal. Such rates assume an endless supply of gas. Self-limited growth needn't be saturated, since the cycle may clear the residues that stop a reactant by itself. A window is where growth is self-limited, the metal's share of the deposit is within 9 at.% of the film's, the precursor doesn't go on depositing with its residues, and no foreign solid is named. One is named only if it's favoured at the end of every dose (in unlimited growth, of the precursor's), among the elements and the incomplete set of compounds, nearly all binary, that were calculated. The face also has to hold over one atom a nm² of each of its foreign elements, even if only in whole ligands, so a solid may be favoured within a window too. Of several, the one that gains most for each of its atoms is named, though another may be more stable. Where the cycles swing, and no solid passes that test in all of them, one that passes it in over half of them is named. All four functionals put every checked deposition from a halide, a carbonyl or RuO4 too far uphill, by about half of its enthalpy's mean size, so a lack of growth, or etching, may be false even where they agree.", "doubt": "The precursor's carbon has no sink in the model's main runs, so any that stays shuts the face, and limits the growth by assumption. A lack of deposition by the precursor alone, or a window's upper end, is therefore no sign that it's stable. In the other limit, if its carbon can also become graphite with no barrier, which may be too easy, the precursor alone first goes on depositing at 200 °C in rev-vdW-DF2. Only bare C atoms and chains become graphite, so any other fragments can jam the face, and delay that by over 100 K. RhCl3 (which is assumed to be as volatile as RhI3) leaves as fast as its vapour pressure in the model allows at 475 to 575 °C in rev-vdW-DF2; 550 to 650 °C in r²SCAN+rVV10; 525 to 650 °C in optB88-vdW. That rate is an upper bound, and the pressure can be several powers of ten off, so any etching, onset or end of growth there is unsure. At 125 to 200 °C in rev-vdW-DF2; 150 to 275 °C in r²SCAN+rVV10; 125 to 200 °C in optB88-vdW; 100 to 175 °C in RPBE growth counts as unlimited only because it's over 30 atoms a nm². It may be saturated, since one layer of Si or B can reduce about 70. Near or below the simulated amounts of B*, DFT's layers rebuild the face or react, so their saturation is unsure, and a real face may go on reacting. Whether rev-vdW-DF2 has a window rests on which adsorbates are assumed to crowd each other.", "rev-vdW-DF2": {"°C": [100, 150, 200, 250, 300, 350, 400], "Rh in a cycle": [7.3, 65, 70, 79, 150, 600, 2600], "Rh from the precursor alone, with no sink for its carbon": [0, 0.011, 0.39, 7.4, 78, 530, 2600], "Rh from the precursor alone, if its residues can form solids, and its carbon graphite, with no barrier": [0, 0.011, 0.39, 7.4, 78, 530, 2600], "where_the_layer_swings_from_cycle_to_cycle_so_that_the_last_ones'_mean_is_given": "75 °C", "C left in broken ligands by its first dose": [0, 0, 0, 0, 0, 0, 0], "at_50_°C_where_the_cycles_give_no_growth": {"left_on_each_nm2": {"BCl*": 11, "CO*": 10, "B*": 9.8, "H*": 0.22}, "most_limiting_step": "The face is still slowly filling with Cl, of which the doses remove less than they bring."}}, "r²SCAN+rVV10": {"outcomes": {"50 °C": "no growth of Rh, with solid RhB favoured", "75 to 100 °C": "self-limited growth, with solid RhB favoured", "125 °C": "self-limited growth, with solid Rh5B4 favoured", "150 to 650 °C": "unlimited growth"}, "°C": [100, 150, 200, 250, 300, 350, 400], "Rh in a cycle": [1.3, 42, 67, 70, 74, 90, 190], "Rh from the precursor alone, with no sink for its carbon": [0, 0, 0, 0.075, 1.3, 15, 120], "Rh from the precursor alone, if its residues can form solids, and its carbon graphite, with no barrier": [0, 0, 0, 0.075, 1.3, 15, 120], "where_the_layer_swings_from_cycle_to_cycle_so_that_the_last_ones'_mean_is_given": "100 °C", "C left in broken ligands by its first dose": [0, 0, 0, 0, 0, 0, 0], "at_50_°C_where_the_cycles_give_no_growth": {"left_on_each_nm2": {"B*": 12, "CO*": 12, "H*": 8.8, "BCl*": 8.0}, "most_limiting_step": "The face is still slowly filling with Cl, of which the doses remove less than they bring."}}, "optB88-vdW": {"outcomes": {"50 °C": "self-limited growth, with solid RhB favoured", "75 °C": "self-limited growth, with solid Rh5B4 favoured", "100 °C": "self-limited growth", "125 to 650 °C": "unlimited growth"}, "°C": [100, 150, 200, 250, 300, 350, 400], "Rh in a cycle": [22, 65, 69, 78, 140, 470, 1900], "Rh from the precursor alone, with no sink for its carbon": [0, 0.011, 0.4, 6.8, 63, 400, 1900], "Rh from the precursor alone, if its residues can form solids, and its carbon graphite, with no barrier": [0, 0.011, 0.4, 6.8, 63, 400, 1900], "C left in broken ligands by its first dose": [0, 0, 0, 0, 0, 0, 0]}, "RPBE": {"outcomes": {"50 to 75 °C": "self-limited growth", "100 to 650 °C": "unlimited growth"}, "°C": [100, 150, 200, 250, 300, 350, 400], "Rh in a cycle": [59, 65, 68, 100, 390, 1900, 6400], "Rh from the precursor alone, with no sink for its carbon": [0, 0.097, 2.5, 36, 320, 1800, 6300], "Rh from the precursor alone, if its residues can form solids, and its carbon graphite, with no barrier": [0, 0.097, 2.5, 36, 320, 1800, 6300], "C left in broken ligands by its first dose": [0, 0, 0, 0, 0, 0, 0]}, "rev-vdW-DF2, if every adsorbate crowds every other": {"50 to 550 °C": "no growth of Rh, with solid RhB favoured", "575 to 650 °C": "no growth of Rh, with solid B favoured"}, "rev-vdW-DF2, if a metal atom can join or leave the film with one halogen, as at a kink": {"50 °C": "no growth of Rh, with solid B favoured", "75 °C": "self-limited growth, with solid Rh5B4 favoured", "100 °C": "self-limited growth", "125 to 650 °C": "unlimited growth"}}, "one_simulated_cycle": {"about": "Cycle 19 of rev-vdW-DF2's simulation at 100 °C, on each nm². Only the largest amounts are given.", "doses": [{"dose": "[RhCl(CO)2]2", "gases_given_off_less_taken_up": {"CO(g)": 14, "[RhCl(CO)2]2(g)": -3.6, "BCl3(g)": 2.1, "HCl(g)": 0.2, "H2(g)": 0.0066}, "left_after_its_purge": {"BCl*": 18, "CO*": 10, "Cl*": 0.26}}, {"dose": "B2H6", "gases_given_off_less_taken_up": {"H2(g)": 3.4, "BH3(g)": -1.1, "B2H6(g)": -0.67, "BHCl2(g)": 0.28, "HCl(g)": 0.034, "BCl3(g)": 0.01}, "left_after_its_purge": {"BCl*": 18, "CO*": 10, "B*": 2.8, "Cl*": 0.24, "H*": 0.22}}]}, "simulated_window_up_to_400_°C": {"rev-vdW-DF2": "100 °C", "r²SCAN+rVV10": "none", "optB88-vdW": "100 °C", "RPBE": "50 to 75 °C", "agreement": "The functionals disagree on whether there is one.", "rev-vdW-DF2, if every adsorbate crowds every other": "none", "rev-vdW-DF2, if the steps whose tops weren't found have no barrier": "100 °C", "rev-vdW-DF2, if a metal atom can join or leave the film with one halogen, as at a kink": "100 °C", "what the precursor's own deposition leaves of each window if its carbon can also become graphite with no barrier": {"rev-vdW-DF2": "100 °C", "optB88-vdW": "100 °C", "RPBE": "50 to 75 °C"}, "solids_within_a_cycle": "At 100 °C rev-vdW-DF2 favours solid RhB after B2H6, by 0.70 eV an atom. The model keeps such atoms on top, for another dose to remove, so a real film may be less pure, or that solid.", "self-limited growth, without the window's other conditions": {"rev-vdW-DF2": "75 to 100 °C", "r²SCAN+rVV10": "75 to 125 °C", "optB88-vdW": "50 to 100 °C", "RPBE": "50 to 75 °C"}}}